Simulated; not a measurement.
{"formula": "TlBr3", "space_group": "C2/m", "property": "refractive index and optical absorption", "method": {"name": "r²SCAN+rVV10 by independent particles, moved to HSE06's gap, without excitons, local fields, phonons or spin–orbit coupling", "program": "dft", "known_error": "In our tests on 54 crystals with direct gaps over 1.2 eV, it missed the refractive index measured below the gap by 3% on average, while Abbe numbers were about a quarter too high, and absorption near the edge was often only half the measured."}, "notes": ["Local fields would lower the index and the absorption most for light polarised perpendicular to its layers. In our tests on four layered semiconductors, that index less the one within the layers was 0.2 to 0.6 too high, so a large birefringence may be half the real one, and a small one many times too small or of the wrong sign. If p, d or f levels of Tl form a band edge, spin–orbit coupling mixes them, which can brighten a weak or forbidden transition, though not one that parity forbids, and can shrink the spread between polarisations.", "The onsets share the error of HSE06's gap. In our tests on 150 semiconductors to which it gave 1 to 4 eV, HSE06 missed the measured gap by 0.3 eV on average, and was up to about 1 eV too narrow in ionic ones.", "The remaining notes are on the crystal's structure and ground state.", "The gap of a halide in r²SCAN+rVV10 is typically 25 to 35% too narrow, by our tests."], "caution": "Some of these results are doubtful; see the notes after them.", "structure": {"cell": {"a": 6.866, "b": 11.893, "c": 6.697, "beta": 109.42}, "sites": [["Tl", "4g", 0, 0.1665, 0], ["Br", "4i", 0.2384, 0, 0.2556], ["Br", "8j", 0.2475, 0.1707, 0.7484]], "relaxed_in": "r²SCAN+rVV10", "starting_structure": "a calculated one from the Alexandria database"}, "values": {"refractive_index_at_long_wavelengths": 2.22, "electronic_permittivity": 4.93, "refractive_index_at_589_nm": 2.42, "refractive_index_at_589_nm_by_polarisation": {"nearly perpendicular to the bc plane": 2.4, "along b": 2.42, "at 7° from c": 2.44}, "birefringence_at_long_wavelengths": 0.018, "birefringence_at_589_nm": 0.037, "abbe_number": null, "onset_of_direct_absorption_at_1_per_μm_eV": 2.53, "onset_above_band_gap_eV": 0.16, "onset_of_direct_absorption_at_10_per_μm_eV": 2.92, "direct_absorption_at_589_nm_per_μm": 0, "efficiency_of_an_ideal_solar_cell_0.5_μm_thick_by_direct_absorption_percent": 11.5}, "ground_state": {"method": "r²SCAN+rVV10", "program": "dft", "energy_above_hull_meV_per_atom": 0, "magnetic_order": "none"}, "notes_on_the_results": {"notes": ["Every transition is moved up by 0.64 eV, which makes the least direct gap 2.44 eV, as in HSE06. The band gap in HSE06 is 2.37 eV, and without phonons nothing is absorbed between the two.", "The transition across r²SCAN+rVV10's least direct gap, at Γ, is weak: its Kane energy 2|p|²/m is 0.94 eV, as a mean over polarisations. The first transition at that point whose mean Kane energy is 1 eV or more lies 0.19 eV higher.", "Some polarisation reaches 1 per μm at 2.45 eV, and at 2.62 eV all of them do, a spread of 0.17 eV. The first polarisation lies nearly perpendicular to the ab plane and the last along b, 90° apart.", "Up to 9 eV, the mean ε₂, smoothed by 0.1 eV, has peaks of 4.0 at 3.5 eV, 6.0 at 4.5 eV, 5.0 at 5.6 eV and 6.2 at 7.8 eV.", "The mean index rises by 0.2865 from 656 to 486 nm, for an Abbe number of 5.0, which doesn't count, since the crystal absorbs at or near those wavelengths.", "Sunlight (AM1.5G) offers 7.8 mA/cm² above the band gap of 2.37 eV, of which a film 500 nm thick on a mirror, with no reflection at its front, absorbs 6.0 by direct transitions. With only the radiative loss of a perfect absorber with that gap, a film's efficiency would be 11.5%.", "Spin–orbit coupling, which is left out, narrows the least direct gap by 0.10 eV, and may move the onsets by as much.", "The remaining notes are on the crystal's structure and ground state.", "Learned potentials relaxed some other structures of this formula and put them higher, and DFT didn't calculate them, so one may still be lower."]}, "run_times": {"this_property": ["HSE06 single point with band energies (8 atoms, 36 k-points, bands at 5 k-points): 15 s on 16 vCPUs (Intel Xeon).", "r²SCAN+rVV10 single point with independent-particle optics (8 atoms, 80 k-points, 80 bands, k·p interpolation between the k-points): 39 s on 4 vCPUs (Intel Xeon).", "r²SCAN+rVV10 single point with independent-particle optics (8 atoms, 80 k-points, 1 k-point for the optics, 17 empty bands): 13 s on 4 vCPUs (AMD EPYC).", "Together these used 7.5 vCPU-minutes."]}}